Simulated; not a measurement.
{"formula": "K3CeNp2Te6", "space_group": "C2/m", "property": "electric field gradients and quadrupole couplings", "method": {"name": "r²SCAN+rVV10", "program": "dft", "known_error": "In our tests on 74 crystals, none a known magnet or with a U, 83 quadrupole couplings lay typically 10% from the measured ones, but small ones can be far off, and in four salts with nearly degenerate d orbitals Fe's Mössbauer splittings were mostly 1.6 to 3 times too large."}, "notes": ["The gradients are for atoms at rest. Vzz is the tensor's principal value of largest size. A coupling is the size of eQVzz/h, for the isotope's tabulated quadrupole moment Q (Stone, IAEA, INDC(NDS)-0833, 2021). A site's number counts its element's sites in the structure's order.", "Spin–orbit coupling is left out, which can move the gradients at and beside Ce, Np and Te. In our tests it moved some heavy elements' by next to nothing, and Bi's in Bi₂Se₃ by over half.", "The gradients are those of the magnetic state, whose order, uneven filling of the orbitals or slight distortion can give a site a gradient or an asymmetry that the structure's symmetry forbids. Where it makes a site's atoms differ, the largest is given. An NQR line leaves out the hyperfine field of that order, which would split it.", "The remaining notes are on the crystal's structure and ground state.", "r²SCAN leaves the 4f electron of trivalent Ce at the Fermi level, which can make an insulator a metal. A partly filled 4f shell has several states in r²SCAN, and a calculation can end in one that is up to 0.1 eV per atom above the lowest.", "A partly filled 5f shell has several states in r²SCAN, and a calculation can end in one that is up to 0.1 eV per atom above the lowest, with another gap and another ranking of the magnetic orders.", "The ground state's moments on neptunium are the spins alone, without the orbital moments that spin–orbit coupling brings. The real moments on neptunium, and their order, may be quite different, or they may vanish.", "With spin–orbit coupling a gap in r²SCAN+rVV10 is usually too narrow, so it needn't be nearer the real one than the gap without.", "r²SCAN+rVV10 can choose the wrong magnetic order, or give one to a crystal that really has none."], "caution": "Some of these results are doubtful; see the notes after them.", "structure": {"cell": {"a": 7.985, "b": 13.794, "c": 8.504, "beta": 108.04}, "sites": [["K", "2a", 0, 0, 0], ["K", "4g", 0, 0.3344, 0], ["Ce", "2d", 0, 0.5, 0.5], ["Np", "4h", 0, 0.1671, 0.5], ["Te", "4i", 0.2373, 0, 0.717], ["Te", "8j", 0.241, 0.3316, 0.7176]], "relaxed_in": "r²SCAN+rVV10", "starting_structure": "a calculated one from the Alexandria database"}, "values": {"sites": {"K1": {"Vzz_1e21_V_per_m2": -0.69, "asymmetry": 0.09, "Vzz_axis": "at 43° to its shortest bond (to Te)", "isotope": "39K", "quadrupole_coupling_size_MHz": 1.0, "highest_NQR_line_MHz": 0.502}, "K2": {"Vzz_1e21_V_per_m2": -0.7, "asymmetry": 0.06, "Vzz_axis": "at 48° to its shortest bond (to Te)", "isotope": "39K", "quadrupole_coupling_size_MHz": 1.02, "highest_NQR_line_MHz": 0.513}, "Ce": {"Vzz_1e21_V_per_m2": null}, "Np": {"Vzz_1e21_V_per_m2": null}, "Te1": {"Vzz_1e21_V_per_m2": 0.74, "asymmetry": 0.58}, "Te2": {"Vzz_1e21_V_per_m2": -0.71, "asymmetry": 0.67}}}, "ground_state": {"method": "r²SCAN+rVV10", "program": "dft", "energy_above_hull_meV_per_atom": 0, "magnetic_order": "ferromagnetic"}, "notes_on_the_results": {"notes": ["In 10²¹ V/m², Vzz comes out as +1.43 (asymmetry 0.38) at Ce and −3.87 (asymmetry 0.80) at Np. That isn't given as a value, since the f shell may be partly filled, and this calculation can't be relied on for which of its orbitals are filled.", "Where the asymmetry is near 1, Vzz's sign and axis say little.", "The remaining notes are on the crystal's structure and ground state.", "Beside the open 4f shell of trivalent Ce, the gap in r²SCAN+rVV10 usually opens at the 4f levels, and one of this size was typically a third of HSE06's in our tests."]}, "run_times": {"this_property": ["r²SCAN+rVV10 single point with electric field gradients, 3 runs (12 atoms, 100 k-points, spin-polarised): 4.2 to 11 min each on 16 vCPUs (Intel Xeon), summing to 23 min."]}}